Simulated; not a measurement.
{"formula": "Sc3.875As0.125C3", "space_group": "I-43d", "property": "random alloy", "of": {"alloy": "(Sc1-xAsx)4C3", "x": 0.031}, "method": {"name": "r²SCAN on a special quasirandom cell of 112 atoms, at 0 K and without the entropy of mixing; the gap is HSE06's without spin–orbit coupling, self-consistent on one k-point, plus what a dense mesh adds in the end members, and with degenerate band edges averaged", "program": "The DFT code, and icet 4.0 for the arrangement", "known_error": "In our tests on 150 semiconductors to which it gave 1 to 4 eV, HSE06 missed the measured gap by 0.3 eV on average, and was up to about 1 eV too narrow in ionic ones."}, "notes": ["A point with no name holds a band edge of an end member, and in the alloy may lie on a valley's slope.", "In our tests two codes' mixing energies differed by up to 1.3 meV per atom, which here would be 0.08 eV in the interaction parameter.", "The cell holds only 2 As atoms, so it is a rough stand-in for a random alloy.", "The distances are means over each shared site's 3 nearest atoms.", "Coordinates of k are in the reciprocal axes of the conventional cell."], "values": {"band_gap_eV": 1.1, "band_gap_with_spin_orbit_eV": 1.1, "gap_type": "direct", "valence_top_at": "Γ", "conduction_bottom_at": "Γ", "gaps_to_the_conduction_edge_at_other_points_eV": {"near k = (0.44, 0.02, 0)": 1.31, "near k = (0.31, 0.14, 0)": 1.32, "near k = (0.92, 0.08, 0.08)": 1.38, "near k = (0.74, 0.26, 0.26)": 1.42}, "bowing_at_this_x_eV": null, "end_members_gaps_in_this_structure_eV": {"Sc4C3": 1.01}, "mixing_energy_meV_per_atom": -8.4, "interaction_parameter_eV_per_shared_site": -0.485, "formation_energy_eV_per_atom": -0.592, "density_g_per_cm3": 3.91, "volume_Å3_per_atom": 13.33, "volume_above_vegards_law_percent": -0.3, "mean_nearest_neighbour_distances_Å": {"Sc–C": 2.26, "As–C": 2.03}}, "structure": {"cell": {"a": 7.2}, "sites": [[{"Sc": 0.969, "As": 0.031}, "16c", 0.0483, 0.0483, 0.0483], ["C", "12a", 0.375, 0, 0.25]], "relaxed_in": "r²SCAN", "starting_structure": "one between the relaxed Sc4C3 and C3As4, both begun in the structure of Sc4C3, which is a calculated one from the Materials Project"}, "ground_state": {"method": "r²SCAN", "program": "dft", "energy_above_hull_meV_per_atom": 76}, "notes_on_the_results": {"notes": ["The bowing has no value, since the end members' structures differ too much.", "C3As4 keeps this space group, but differs much from Sc4C3 in its atoms' places or its cell's shape, and the mixing energy and Vegard's law are taken from that form.", "Among measured and predicted phases the hull is of Sc4C3 (I-43d), Sc15C19 (P4/mnc) and Sc4C2As (Cmcm), and lies 84 meV per atom below those end members.", "The structure is the supercell's average, in Sc4C3's symmetry, and the atoms lie up to 0.33 Å from its sites. A learned potential took the relaxation's first steps, and DFT finished it.", "The formation energy is relative to hcp Sc (ferromagnetic in r²SCAN, unlike the real metal; the moments lower that metal by about 40 meV per Sc atom), black As (not its usual form) and graphite."]}, "run_times": {"this_property": ["r²SCAN single point, 2 runs (14 atoms): 6 s (6×6×6 k-mesh) and 17 s (4×4×4 k-mesh, spin-polarised) on 4 vCPUs (AMD EPYC).", "r²SCAN relaxation (14 atoms, 5×5×5 k-mesh, 5 steps): 16 s on 4 vCPUs (AMD EPYC).", "r²SCAN single point with band energies, 3 runs (14 atoms, 5×5×5 k-mesh): from 4 s (bands at 2 k-points) to 20 s (bands at 47 k-points) on 4 vCPUs (AMD EPYC), summing to 33 s.", "The learned potential PET-MAD, first guess at the structure, which DFT may not use (14 atoms): 12 s on 4 vCPUs (AMD EPYC).", "r²SCAN single point, 7 runs (14 atoms): from 10 s (5×5×5 k-mesh, spin-polarised) to 23 s (6×6×6 k-mesh, spin-polarised, light settings) on 4 vCPUs (Intel Xeon), summing to 97 s.", "r²SCAN relaxation, 3 runs (14 atoms): from 11 s (5×5×5 k-mesh, 2 steps) to 23 s (6×6×6 k-mesh, 10 steps) on 4 vCPUs (Intel Xeon), summing to 50 s.", "r²SCAN relaxation (112 atoms, 2×2×2 k-mesh, 6 steps): 3.0 min on 16 vCPUs (Intel Xeon).", "r²SCAN single point with band energies, 5 runs (14 atoms): from 8 s (2×2×2 k-mesh, bands at 6 k-points) to 43 s (6×6×6 k-mesh, bands at 68 k-points) on 4 vCPUs (Intel Xeon), summing to 2.0 min.", "r²SCAN single point with band energies, 3 runs: from 17 s (14 atoms, 6×6×6 k-mesh, bands at 147 k-points) to 1.9 min (112 atoms, 1 k-point, bands at 41 k-points) on 16 vCPUs, summing to 2.7 min.", "The learned potential PET-MAD, relaxations of the shaken end members, with the choice of their supercell (112 atoms): 61 s on 4 vCPUs (AMD EPYC).", "HSE06 single point with band energies, 3 runs (14 atoms, bands at 6 k-points): from 30 s (2×2×2 k-mesh) to 70 s (5×5×5 k-mesh) on 16 vCPUs (Intel Xeon), summing to 2.5 min.", "icet and the learned potential PET-MAD, search for a special quasirandom structure, and its relaxation to start DFT from (112 atoms): 79 s on 4 vCPUs (AMD EPYC).", "r²SCAN+SOC single point with band energies (14 atoms, 2×2×2 k-mesh, bands at 6 k-points): 23 s on 4 vCPUs (Intel Xeon).", "r²SCAN+SOC single point with band energies (112 atoms, 1 k-point, bands at 1 k-point): 32 s on 16 vCPUs (AMD EPYC).", "HSE06 single point with unfolded bands (112 atoms, 1 k-point, bands at 5 k-points): 14 min on 16 vCPUs (AMD EPYC).", "Together these used 6.6 vCPU-hours.", "Its runs, timed or not, include those on its pure end members."]}}